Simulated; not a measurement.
{"formula": "ScZr2NiAu2Al3", "space_group": "Amm2", "property": "plasma frequency and Fermi velocity", "method": {"name": "r²SCAN", "program": "The DFT code and BoltzTraP2 26.3.1", "known_error": "In our tests on 28 metals, its plasma frequencies missed the measured ones by 13% in the median and were mostly too high, most of all in the magnets Fe and FeSn, at 1.7 and 2.6 times the measured."}, "notes": ["BoltzTraP2 interpolated the bands from 552 irreducible k-points. The sums over the Fermi surface are at 300 K, without spin–orbit coupling. The plasma frequency is Drude's, unscreened. All electrons are taken to have one mean free path λ, which isn't calculated. Correlations that make electrons heavier are left out."], "structure": {"cell": {"a": 4.019, "b": 11.595, "c": 6.8}, "sites": [["Sc", "2a", 0, 0, 0], ["Zr", "4d", 0, 0.2003, 0.4004], ["Ni", "2a", 0, 0, 0.5992], ["Au", "4e", 0.5, 0.165, 0.101], ["Al", "2b", 0.5, 0, 0.3677], ["Al", "4e", 0.5, 0.1182, 0.7185]], "relaxed_in": "r²SCAN", "starting_structure": "a calculated one from the Open Quantum Materials Database"}, "values": {"plasma_frequency_eV": 2.78, "rms_fermi_velocity_1e5_m_per_s": 3.09, "resistivity_times_mean_free_path_1e-16_ohm_m2": 21.5, "lowest_plasma_frequency_eV": 2.04, "highest_plasma_frequency_eV": 3.82, "resistivity_times_mean_free_path_along_best_axis_1e-16_ohm_m2": 11.9, "resistivity_times_mean_free_path_along_worst_axis_1e-16_ohm_m2": 37.4}, "ground_state": {"method": "r²SCAN", "program": "dft", "energy_above_hull_meV_per_atom": 5, "magnetic_order": "none"}, "notes_on_the_results": {"notes": ["The plasma frequency is 3.82 eV along a, 2.12 along b and 2.04 along c, with a root mean square of 2.78. On their own k-mesh, these sums have 0.55 states per eV and atom at the Fermi level.", "The resistivity times λ is 11.9 × 10⁻¹⁶ Ω m² along a, 34.4 along b and 37.4 along c, with a harmonic mean of 21.5."]}, "run_times": {"this_property": ["r²SCAN single point with band energies (9 atoms, 288 k-points, bands at 92 k-points): 31 s on 4 vCPUs (AMD EPYC).", "r²SCAN single point with band energies, 4 runs (9 atoms, 288 k-points): from 13 s (bands at 230 k-points) to 38 s (bands at 552 k-points) on 16 vCPUs (AMD EPYC), summing to 89 s.", "BoltzTraP2, band interpolation and Boltzmann transport, 3 runs (9 atoms, 6 bands): from 4 s (92 irreducible k-points) to 5 s (552 irreducible k-points) on 4 vCPUs (AMD EPYC), summing to 13 s.", "Together these used 27 vCPU-minutes."]}}